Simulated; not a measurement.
{"formula": "BiCdF6", "space_group": "P-31c", "property": "electric field gradients and quadrupole couplings", "method": {"name": "r²SCAN", "program": "dft", "known_error": "In our tests on 74 crystals, none a known magnet or with a U, 83 quadrupole couplings lay typically 10% from the measured ones, but small ones can be far off, and in four salts with nearly degenerate d orbitals Fe's Mössbauer splittings were mostly 1.6 to 3 times too large."}, "notes": ["The gradients are for atoms at rest. Vzz is the tensor's principal value of largest size. A coupling is the size of eQVzz/h, for the isotope's tabulated quadrupole moment Q (Stone, IAEA, INDC(NDS)-0833, 2021, and for Bi arXiv:2503.19488). The gradients are calculated with harder PAW data than usual, which can change the gradients at elements other than Bi by about a tenth.", "Spin–orbit coupling is left out, which can move the gradients at and beside Bi. In our tests it moved some heavy elements' by next to nothing, and Bi's in Bi₂Se₃ by over half.", "The gradients are those of the magnetic state, whose order, uneven filling of the orbitals or slight distortion can give a site a gradient or an asymmetry that the structure's symmetry forbids. Where it makes a site's atoms differ, the largest is given. An NQR line leaves out the hyperfine field of that order, which would split it.", "The remaining notes are on the crystal's structure and ground state.", "r²SCAN can choose the wrong magnetic order, or give one to a crystal that really has none."], "caution": "The crystal's structure or ground state is in some doubt; see the notes after the results.", "structure": {"cell": {"a": 5.387, "c": 10.511}, "sites": [["Bi", "2b", 0, 0, 0], ["Cd", "2c", "1/3", "2/3", 0.25], ["F", "12i", 0.0222, 0.3294, 0.1209]], "relaxed_in": "r²SCAN", "starting_structure": "a calculated one from the Alexandria database"}, "values": {"sites": {"Bi": {"Vzz_1e21_V_per_m2": -5.66, "asymmetry": 0.02, "Vzz_axis": "along c", "isotope": "209Bi", "quadrupole_coupling_size_MHz": 57.8, "highest_NQR_line_MHz": 9.63}, "Cd": {"Vzz_1e21_V_per_m2": -3.62, "asymmetry": 0.03}, "F": {"Vzz_1e21_V_per_m2": 13.9, "asymmetry": 0.19}}}, "ground_state": {"method": "r²SCAN", "program": "dft", "energy_above_hull_meV_per_atom": 73, "magnetic_order": "antiferromagnetic", "kind_of_order_is_decided_in_this_method": false}, "notes_on_the_results": {"notes": ["Among the atoms of Bi, Vzz lies along 2 different directions.", "By Löwdin's projections, Bi's p orbital along the axis of Vzz holds 0.43 electrons, and the two across it 0.42 each on average. These counts move charge from anions to cations, so they compare only between sites with like neighbours, and to about 0.03 electron. In our tests an imbalance of under 0.2 electron followed the gradient poorly.", "The remaining notes are on the crystal's structure and ground state.", "The magnetic order is undecided, since the lowest states are too close to rank with confidence.", "The ground state's band edges weren't searched for again with spin–orbit coupling, so its gap with that may be too wide.", "In r²SCAN, a gap as narrow as this crystal's is often half the real one, or less.", "By the formula's charges, its Bi has a partly filled s shell, so in the real crystal those ions may split into two valences, and have no moments. In our tests the lowest forms of BaBiO₃, SrBiO₃ and BiO₂ had two Bi sites and no moments."]}, "run_times": {"this_property": ["r²SCAN single point with electric field gradients, 2 runs (32 atoms, spin-polarised, 800 eV cutoff): 80 s (96 k-points) and 3.0 min (180 k-points) on 16 vCPUs (Intel Xeon).", "r²SCAN single point (32 atoms, 250 k-points, spin-polarised): 64 s on 16 vCPUs (AMD EPYC).", "Together these used 86 vCPU-minutes."]}}